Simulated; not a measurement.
{"formula": "NiSi", "space_group": "P2_13", "property": "plasma frequency and Fermi velocity", "method": {"name": "r²SCAN", "program": "The DFT code and BoltzTraP2 26.3.1", "known_error": "In our tests on 28 metals, its plasma frequencies missed the measured ones by 13% in the median and were mostly too high, most of all in the magnets Fe and FeSn, at 1.7 and 2.6 times the measured."}, "notes": ["BoltzTraP2 interpolated the bands from 902 irreducible k-points. The sums over the Fermi surface are at 300 K, without spin–orbit coupling. The plasma frequency is Drude's, unscreened. All electrons are taken to have one mean free path λ, which isn't calculated. Correlations that make electrons heavier are left out.", "The remaining notes are on the crystal's structure and ground state.", "The measured crystal that matches it was made under high pressure, and may be only metastable at normal pressure.", "A real form can lie above another if it is made at high pressure or temperature. DFT can also misrank two forms, as r²SCAN puts rutile above anatase, and hcp Co above bcc."], "values": {"plasma_frequency_eV": 2.88, "rms_fermi_velocity_1e5_m_per_s": 3.52, "resistivity_times_mean_free_path_1e-16_ohm_m2": 21.8}, "measured": ["Measured on NiSi (Pnma): plasma energy 3.8 eV (Drude fit to optical constants)."], "structure": {"cell": {"a": 4.464}, "sites": [["Ni", "4a", 0.1013, 0.1013, 0.1013], ["Si", "4a", 0.4032, 0.4032, 0.4032]], "relaxed_in": "r²SCAN", "starting_structure": "a measured one from the Crystallography Open Database"}, "ground_state": {"method": "r²SCAN", "program": "dft", "energy_above_hull_meV_per_atom": 108, "magnetic_order": "none"}, "notes_on_the_results": {"notes": ["The remaining notes are on the crystal's structure and ground state.", "The crystal lies 108 meV per atom above another structure of this formula, a measured one (COD 2300558) in space group Pnma."]}, "run_times": {"this_property": ["r²SCAN single point with band energies, 2 runs (8 atoms, 500 k-points): 26 s (bands at 60 k-points) and 38 s (bands at 152 k-points) on 4 vCPUs.", "r²SCAN single point with band energies, 5 runs (8 atoms, 500 k-points): from 7 s (bands at 320 k-points) to 14 s (bands at 902 k-points) on 16 vCPUs (AMD EPYC), summing to 43 s.", "BoltzTraP2, band interpolation and Boltzmann transport, 4 runs (8 atoms, 4 bands): from 2 s (60 irreducible k-points) to 7 s (902 irreducible k-points) on 4 vCPUs (AMD EPYC), summing to 15 s.", "Together these used 17 vCPU-minutes."]}}